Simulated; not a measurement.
{"formula": "MgMn2(PO4)2", "space_group": "C2/c", "property": "electric field gradients and quadrupole couplings", "method": {"name": "r²SCAN+U (U = 1.7 eV on Mn)", "program": "dft", "known_error": "In our tests on 74 crystals, none a known magnet or with a U, 83 quadrupole couplings lay typically 10% from the measured ones, but small ones can be far off, and in four salts with nearly degenerate d orbitals Fe's Mössbauer splittings were mostly 1.6 to 3 times too large."}, "notes": ["The gradients are for atoms at rest. Vzz is the tensor's principal value of largest size. A coupling is the size of eQVzz/h, for the isotope's tabulated quadrupole moment Q (Stone, IAEA, INDC(NDS)-0833, 2021). A site's number counts its element's sites in the structure's order.", "The gradients are those of the magnetic state, whose order, uneven filling of the orbitals or slight distortion can give a site a gradient or an asymmetry that the structure's symmetry forbids. Where it makes a site's atoms differ, the largest is given. An NQR line leaves out the hyperfine field of that order, which would split it.", "The remaining notes are on the crystal's structure and ground state.", "In our tests on oxides of divalent Mn or Ni, the gap in r²SCAN with a U was mostly too narrow, by up to 1.8 eV.", "r²SCAN+U can choose the wrong magnetic order, or give one to a crystal that really has none."], "caution": "Some of these results are doubtful; see the notes after them.", "structure": {"cell": {"a": 15.958, "b": 4.908, "c": 17.162, "beta": 115.89}, "sites": [["Mg", "8f", 0.2381, 0.0783, 0.165], ["Mn", "4a", 0, 0, 0], ["Mn", "4e", 0, 0.6857, 0.25], ["Mn", "8f", 0.1328, 0.433, 0.9618], ["P", "8f", 0.1016, 0.469, 0.6331], ["P", "8f", 0.1579, 0.0517, 0.3789], ["O", "8f", 0.0123, 0.4733, 0.6466], ["O", "8f", 0.0793, 0.3486, 0.0528], ["O", "8f", 0.1082, 0.054, 0.7866], ["O", "8f", 0.1025, -0.0101, 0.9329], ["O", "8f", 0.1224, 0.1783, 0.6121], ["O", "8f", 0.187, 0.4151, 0.211], ["O", "8f", 0.1821, 0.358, 0.3817], ["O", "8f", 0.2472, 0.1245, 0.9215]], "relaxed_in": "r²SCAN+U (U = 1.7 eV on Mn)", "starting_structure": "a calculated one from the Materials Project"}, "values": {"sites": {"Mg": {"Vzz_1e21_V_per_m2": 0.98, "asymmetry": 0.76, "isotope": "25Mg", "quadrupole_coupling_size_MHz": 4.73, "highest_NQR_line_MHz": 1.3}, "Mn1": {"Vzz_1e21_V_per_m2": -6.79, "asymmetry": 0.96, "Vzz_axis": "at 18° to its shortest bond (to O)", "isotope": "55Mn", "quadrupole_coupling_size_MHz": 54.2, "highest_NQR_line_MHz": 14.4}, "Mn2": {"Vzz_1e21_V_per_m2": -4.32, "asymmetry": 0.09, "Vzz_axis": "at 64° to its shortest bond (to O)", "isotope": "55Mn", "quadrupole_coupling_size_MHz": 34.4, "highest_NQR_line_MHz": 10.3}, "Mn3": {"Vzz_1e21_V_per_m2": 6.95, "asymmetry": 0.42, "Vzz_axis": "at 88° to its shortest bond (to O)", "isotope": "55Mn", "quadrupole_coupling_size_MHz": 55.5, "highest_NQR_line_MHz": 16.1}, "P1": {"Vzz_1e21_V_per_m2": 1.13, "asymmetry": 0.38}, "P2": {"Vzz_1e21_V_per_m2": -1.57, "asymmetry": 0.36}, "O1": {"Vzz_1e21_V_per_m2": 9.1, "asymmetry": 0.55, "isotope": "17O", "quadrupole_coupling_size_MHz": 5.63, "highest_NQR_line_MHz": 1.6}, "O2": {"Vzz_1e21_V_per_m2": 9.5, "asymmetry": 0.41, "isotope": "17O", "quadrupole_coupling_size_MHz": 5.88, "highest_NQR_line_MHz": 1.71}, "O3": {"Vzz_1e21_V_per_m2": 7.97, "asymmetry": 0.29, "isotope": "17O", "quadrupole_coupling_size_MHz": 4.93, "highest_NQR_line_MHz": 1.46}, "O4": {"Vzz_1e21_V_per_m2": 8.65, "asymmetry": 0.57, "isotope": "17O", "quadrupole_coupling_size_MHz": 5.36, "highest_NQR_line_MHz": 1.52}, "O5": {"Vzz_1e21_V_per_m2": 8.45, "asymmetry": 0.56, "isotope": "17O", "quadrupole_coupling_size_MHz": 5.23, "highest_NQR_line_MHz": 1.49}, "O6": {"Vzz_1e21_V_per_m2": 9.04, "asymmetry": 0.62, "isotope": "17O", "quadrupole_coupling_size_MHz": 5.6, "highest_NQR_line_MHz": 1.58}, "O7": {"Vzz_1e21_V_per_m2": 8.14, "asymmetry": 0.45, "isotope": "17O", "quadrupole_coupling_size_MHz": 5.04, "highest_NQR_line_MHz": 1.46}, "O8": {"Vzz_1e21_V_per_m2": 8.12, "asymmetry": 0.39, "isotope": "17O", "quadrupole_coupling_size_MHz": 5.03, "highest_NQR_line_MHz": 1.47}}}, "ground_state": {"method": "r²SCAN+U", "program": "dft", "energy_above_hull_meV_per_atom": 36, "magnetic_order": "antiferromagnetic"}, "notes_on_the_results": {"notes": ["By Löwdin's projections, Mn1's d orbitals hold 5.19 electrons, and dxy + dx²−y² − (dxz + dyz)/2 − dz² is −0.03, with z along the axis of Vzz; Mn2's d orbitals hold 5.23 electrons, and dxy + dx²−y² − (dxz + dyz)/2 − dz² is −0.01, with z along the axis of Vzz; Mn3's d orbitals hold 5.21 electrons, and dxy + dx²−y² − (dxz + dyz)/2 − dz² is +0.04, with z along the axis of Vzz. These counts move charge from anions to cations, so they compare only between sites with like neighbours, and to about 0.03 electron. A positive imbalance makes Vzz more positive, but uneven p orbitals, which aren't counted, often outweigh it.", "Where the asymmetry is near 1, Vzz's sign and axis say little."]}, "run_times": {"this_property": ["r²SCAN+U single point with electric field gradients (104 atoms, 50 k-points, spin-polarised): 5.8 min on 32 vCPUs (Intel Xeon).", "r²SCAN+U single point (104 atoms, 50 k-points, spin-polarised): 5.1 min on 32 vCPUs (Intel Xeon).", "Together these used 5.8 vCPU-hours."]}}